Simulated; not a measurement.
{"material": "amorphous SiO₂/largely crystalline HfO₂ with an oxide layer of 50% Ge and 50% Tl", "family": "dipole layers between amorphous silica and largely crystalline hafnia", "design": {"dopant": "Tl", "codopant": "Ge", "share": 50}, "added_cations_1e14_per_cm2": {"Ge": 3.63, "Tl": 3.63}, "method": "Learned potentials made this structure. NEP89 quenched the two films, and PET-MAD relaxed them, and then, with every mass set to 25 u, melted the middle of the stack at 5000 K, held it at 3200 K for 4.5 ps, cooled it to 1400 K in 9 ps and then to 100 K, and relaxed it. r²SCAN at 500 eV (PAW, Γ point, dipole correction) then relaxed it for up to 12 steps, towards 0.12 eV/Å. Atoms tagged 0 stayed where the potentials put them, and those tagged 2 moved as one body. The undoped stacks' and crystalline oxides' values were calculated beforehand in the DFT code, with the same PAW files. A threshold shift is the vacuum step of a blank, which is the same stack with a layer of HfO₂, less this stack's.", "check_against_measurements": "This method missed its check: for six elements, differences between mean shifts were 0.32 V off, where 0.25 was allowed and predicting no change gives 0.44. That supports a large change's direction, and not its size. The other quantities are unchecked. No measured shift was compared for Ge. No measured shift was compared for Tl.", "limits": "There is no silicon channel, gate metal or fixed charge, and the layer was put at the interface by hand. The potentials have no explicit long-range electrostatics. PET-MAD's energies favour large dipoles more than r²SCAN's do, so it probably exaggerates differences between layers. The slab's free faces can set its gap. The melt's height is fixed by an assumed volume for each oxide, which the added thickness mostly repeats.", "note": "This is one small glass. Its step scatters from glass to glass by 0.6 to 1.2 V, depending on the layer, so only the mean of many is a prediction. A state's shares are as the DFT code divides it among the atoms, and another division would give other shares.", "zero_of_the_shifts": "The blank only adds HfO₂ to HfO₂, which should shift nothing, yet its vacuum step lies 0.26 ± 0.05 V from that of the stack with no layer, for an unknown cause. So the zero of these shifts is unsure by about that much, and those from the blank were mostly more negative than the measured ones.", "threshold_shift_of_all_cells_V": {"mean": -0.809, "standard_error": 0.084, "cells": 128, "mean_from_the_stack_with_no_layer": -0.544}, "r2SCAN": {"vacuum_step_hafnia_less_silica_eV": -0.676, "slab_gap_eV": 3.322, "highest_filled_state_shares": {"Si": 0.0, "O": 0.93, "Hf": 0.06, "Ge": 0.0, "Tl": 0.0}, "lowest_empty_state_shares": {"Si": 0.01, "O": 0.49, "Hf": 0.27, "Ge": 0.11, "Tl": 0.13}, "threshold_shift_V": -1.241, "largest_force_left_eV_per_angstrom": 0.094, "dopants": {"Ge": {"effective_coordination_number": 3.97, "oxygen_bond_angstrom": 1.756, "share_of_its_oxygens_on_Si": 0.19, "share_of_its_oxygens_on_Hf": 0.75}, "Tl": {"effective_coordination_number": 4.73, "oxygen_bond_angstrom": 2.765, "share_of_its_oxygens_on_Si": 0.44, "share_of_its_oxygens_on_Hf": 0.5}}, "Si_O_Si_bridges": 47, "oxygens_on_one_Si": 3, "O_O_bonds": 0}, "structure_from_the_learned_potentials": {"cell_angstrom": [10.5, 10.5, 29.0], "elements": "Si Si O O Si O Si O O O O O Si O O O Si O O O O Si O O Si O O O O O Si O O O O O O Si O O Si O O O Si O O O O O O Si O Si O O O Si O Si Si O Si Si Si Si Si O Si O Si O O O O Hf O Hf O O Hf O O Hf Hf Hf O Hf Hf O Hf O O O O O O O O Hf Hf O O O Hf Hf O Hf O O O O O Hf O O Hf Hf O O O Hf O O O O O Hf O O O Hf Hf O O O O Hf Hf Hf O O O O O Ge Ge O O Ge Ge Tl O O O O O O Tl Tl O Tl", "tags": "111011001010100101001111001110011000111011100111001000000111101000000110222122221111121121111222212122212212221121122211112111211122212211212121111111111111111111", "positions_angstrom": [[0.04, 7.676, 11.42], [9.893, 4.61, 11.248], [9.614, 7.437, 9.998], [8.092, 8.083, 7.703], [0.13, 2.598, 9.013], [6.926, 8.06, 13.27], [3.524, 4.917, 7.728], [3.116, 3.634, 6.784], [1.778, 10.439, 10.152], [4.098, 6.416, 5.236], [4.033, 3.246, 11.301], [0.769, 2.7, 5.807], [0.429, 0.273, 10.945], [2.774, 8.664, 6.206], [2.64, 6.227, 7.369], [7.559, 1.362, 9.743], [5.498, 5.743, 5.869], [0.084, 3.886, 9.982], [1.29, 6.825, 5.281], [4.812, 10.078, 5.8], [3.451, 8.348, 9.954], [4.258, 4.693, 10.554], [0.245, 5.927, 11.566], [4.104, 0.413, 10.761], [6.309, 0.128, 5.995], [5.06, 5.32, 7.375], [4.677, 8.2, 12.107], [3.686, 5.95, 11.398], [3.334, 4.578, 9.26], [6.863, 2.955, 7.438], [2.055, 2.389, 6.763], [5.188, 2.143, 9.205], [1.778, 7.806, 11.825], [10.346, 6.828, 7.622], [1.585, 2.335, 8.322], [8.13, 5.674, 8.716], [0.529, 1.136, 12.366], [7.304, 0.861, 11.286], [6.022, 1.747, 11.778], [6.619, 6.899, 5.812], [9.791, 2.024, 12.971], [10.201, 1.293, 9.879], [6.814, 7.17, 10.725], [3.594, 10.123, 8.236], [2.75, 7.057, 5.975], [8.284, 4.93, 11.154], [5.842, 4.861, 10.187], [6.854, 9.784, 11.313], [6.418, 1.572, 5.235], [9.166, 7.465, 5.381], [8.469, 1.275, 12.334], [3.431, 10.082, 6.629], [10.021, 4.987, 5.87], [7.791, 7.989, 6.095], [2.642, 0.963, 6.265], [6.151, 4.342, 5.261], [6.517, 0.387, 7.58], [3.317, 7.547, 11.361], [10.282, 9.36, 11.255], [3.234, 9.949, 9.772], [4.766, 1.883, 10.754], [9.66, 3.036, 7.79], [7.253, 5.676, 10.15], [9.029, 7.041, 8.542], [10.364, 6.546, 6.011], [6.956, 3.012, 5.805], [6.589, 1.735, 8.465], [8.534, 3.008, 5.408], [9.867, 3.431, 6.216], [9.971, 3.556, 12.481], [6.301, 8.317, 11.78], [7.341, 9.453, 5.542], [6.004, 7.32, 23.758], [8.396, 9.069, 21.751], [3.196, 0.32, 23.706], [0.4, 4.04, 18.217], [5.674, 2.07, 21.948], [9.813, 0.316, 22.237], [6.003, 0.321, 23.759], [3.146, 9.071, 21.749], [8.036, 5.429, 19.608], [1.342, 2.196, 18.03], [9.542, 3.818, 19.918], [2.852, 1.965, 19.619], [8.103, 2.061, 19.616], [7.147, 9.069, 23.336], [6.504, 5.306, 18.117], [5.45, 3.531, 18.316], [4.562, 7.32, 22.232], [7.8, 0.688, 15.546], [5.406, 7.254, 18.264], [9.73, 7.703, 12.911], [1.754, 4.274, 16.527], [5.674, 5.569, 21.946], [3.146, 2.071, 21.75], [0.754, 0.317, 23.762], [3.146, 5.573, 21.75], [7.964, 5.585, 14.253], [8.444, 3.821, 23.711], [8.272, 9.087, 19.645], [1.899, 5.567, 23.337], [6.003, 3.821, 23.76], [0.424, 9.069, 21.949], [1.804, 7.528, 20.1], [7.148, 5.569, 23.337], [1.899, 2.068, 23.337], [1.786, 3.986, 19.664], [7.148, 2.069, 23.337], [0.754, 3.818, 23.765], [3.194, 3.82, 23.705], [4.849, 9.088, 17.847], [4.386, 0.568, 20.168], [8.395, 2.071, 21.752], [5.496, 0.283, 18.608], [4.487, 6.97, 20.059], [3.195, 7.32, 23.708], [9.811, 7.318, 22.237], [4.562, 3.821, 22.233], [10.103, 8.833, 18.381], [4.28, 3.798, 19.911], [7.131, 7.424, 19.412], [2.81, 5.817, 19.713], [0.423, 5.568, 21.95], [1.863, 0.222, 19.458], [3.712, 6.037, 17.832], [7.606, 9.629, 17.809], [0.423, 2.068, 21.952], [8.744, 9.593, 16.241], [4.138, 1.809, 18.02], [9.496, 7.137, 20.12], [0.755, 7.318, 23.762], [1.9, 9.067, 23.336], [9.811, 3.818, 22.238], [1.015, 6.039, 18.254], [8.444, 7.32, 23.711], [8.445, 0.318, 23.709], [7.047, 0.232, 19.996], [0.338, 0.481, 18.338], [4.563, 0.321, 22.234], [7.67, 5.676, 16.312], [5.674, 9.071, 21.946], [6.68, 1.937, 18.114], [8.395, 5.572, 21.752], [6.167, 6.974, 16.325], [7.552, 3.634, 15.944], [8.566, 2.212, 15.954], [8.362, 7.212, 13.81], [3.355, 6.067, 14.9], [9.76, 2.208, 14.6], [0.422, 7.444, 19.107], [3.294, 5.132, 16.337], [0.916, 5.703, 14.202], [6.986, 3.712, 19.919], [4.604, 3.95, 16.442], [8.716, 7.705, 15.501], [9.317, 2.256, 17.638], [10.478, 10.43, 16.423], [9.06, 5.361, 17.789], [2.616, 1.881, 15.793], [5.653, 4.034, 13.919], [9.557, 0.469, 19.929], [4.441, 8.36, 15.016]]}, "structure_after_r2SCAN": {"cell_angstrom": [10.5, 10.5, 29.0], "elements": "Si Si O O Si O Si O O O O O Si O O O Si O O O O Si O O Si O O O O O Si O O O O O O Si O O Si O O O Si O O O O O O Si O Si O O O Si O Si Si O Si Si Si Si Si O Si O Si O O O O Hf O Hf O O Hf O O Hf Hf Hf O Hf Hf O Hf O O O O O O O O Hf Hf O O O Hf Hf O Hf O O O O O Hf O O Hf Hf O O O Hf O O O O O Hf O O O Hf Hf O O O O Hf Hf Hf O O O O O Ge Ge O O Ge Ge Tl O O O O O O Tl Tl O Tl", "tags": "111011001010100101001111001110011000111011100111001000000111101000000110222122221111121121111222212122212212221121122211112111211122212211212121111111111111111111", "positions_angstrom": [[0.066, 7.615, 11.418], [9.93, 4.556, 11.258], [9.632, 7.416, 9.992], [8.092, 8.083, 7.703], [0.122, 2.551, 8.999], [6.98, 7.823, 13.259], [3.524, 4.917, 7.728], [3.116, 3.634, 6.784], [1.732, 10.296, 10.028], [4.098, 6.416, 5.236], [4.038, 3.202, 11.29], [0.769, 2.7, 5.807], [0.431, 0.194, 10.861], [2.774, 8.664, 6.206], [2.64, 6.227, 7.369], [7.552, 1.327, 9.734], [5.498, 5.743, 5.869], [0.096, 3.805, 10.001], [1.29, 6.825, 5.281], [4.812, 10.078, 5.8], [3.517, 8.306, 9.947], [4.292, 4.653, 10.558], [0.291, 5.874, 11.539], [4.025, 0.397, 10.766], [6.309, 0.128, 5.995], [5.06, 5.32, 7.375], [4.722, 8.17, 12.109], [3.749, 5.921, 11.401], [3.362, 4.579, 9.262], [6.863, 2.955, 7.438], [2.055, 2.389, 6.763], [5.183, 2.107, 9.205], [1.819, 7.759, 11.803], [10.346, 6.828, 7.622], [1.585, 2.335, 8.322], [8.13, 5.674, 8.716], [0.61, 1.11, 12.223], [7.324, 0.798, 11.275], [6.014, 1.646, 11.761], [6.619, 6.899, 5.812], [9.875, 1.943, 12.896], [10.187, 1.2, 9.788], [6.826, 7.12, 10.702], [3.594, 10.123, 8.236], [2.75, 7.057, 5.975], [8.326, 4.898, 11.14], [5.879, 4.788, 10.195], [6.913, 9.71, 11.368], [6.418, 1.572, 5.235], [9.166, 7.465, 5.381], [8.52, 1.247, 12.266], [3.431, 10.082, 6.629], [10.021, 4.987, 5.87], [7.791, 7.989, 6.095], [2.642, 0.963, 6.265], [6.151, 4.342, 5.261], [6.517, 0.387, 7.58], [3.366, 7.512, 11.357], [10.303, 9.305, 11.293], [3.23, 9.892, 9.756], [4.755, 1.832, 10.749], [9.66, 3.036, 7.79], [7.275, 5.631, 10.147], [9.029, 7.041, 8.542], [10.364, 6.546, 6.011], [6.956, 3.012, 5.805], [6.589, 1.735, 8.465], [8.534, 3.008, 5.408], [9.867, 3.431, 6.216], [10.021, 3.506, 12.495], [6.35, 8.235, 11.803], [7.341, 9.453, 5.542], [6.274, 6.72, 23.548], [8.666, 8.469, 21.541], [3.466, -0.28, 23.495], [0.636, 3.444, 18.02], [5.945, 1.47, 21.737], [10.083, -0.284, 22.026], [6.273, -0.279, 23.548], [3.417, 8.471, 21.538], [8.293, 4.856, 19.405], [1.593, 1.606, 17.84], [9.808, 3.239, 19.729], [3.137, 1.38, 19.394], [8.378, 1.483, 19.416], [7.418, 8.469, 23.125], [6.73, 4.777, 17.946], [5.726, 2.952, 18.068], [4.832, 6.72, 22.021], [8.03, 0.257, 15.313], [5.642, 6.67, 18.095], [9.713, 7.613, 12.882], [1.942, 3.71, 16.303], [5.945, 4.969, 21.736], [3.416, 1.471, 21.539], [1.024, -0.283, 23.551], [3.416, 4.973, 21.539], [8.051, 5.202, 14.029], [8.714, 3.221, 23.5], [8.573, 8.514, 19.426], [2.169, 4.967, 23.126], [6.273, 3.221, 23.55], [0.694, 8.469, 21.738], [2.066, 6.881, 19.974], [7.419, 4.969, 23.126], [2.169, 1.468, 23.126], [2.051, 3.374, 19.458], [7.418, 1.469, 23.126], [1.024, 3.218, 23.554], [3.464, 3.22, 23.494], [5.187, 8.524, 17.631], [4.674, -0.002, 19.954], [8.666, 1.471, 21.542], [5.79, -0.276, 18.403], [4.744, 6.365, 19.863], [3.466, 6.72, 23.497], [10.082, 6.718, 22.026], [4.833, 3.221, 22.022], [10.443, 8.257, 18.234], [4.557, 3.211, 19.671], [7.406, 6.887, 19.16], [3.062, 5.192, 19.522], [0.694, 4.968, 21.739], [2.192, -0.393, 19.208], [3.916, 5.495, 17.63], [7.997, 9.158, 17.586], [0.693, 1.468, 21.741], [8.994, 9.153, 15.948], [4.423, 1.228, 17.796], [9.754, 6.541, 19.912], [1.026, 6.718, 23.551], [2.17, 8.467, 23.125], [10.082, 3.218, 22.027], [1.261, 5.437, 18.08], [8.715, 6.72, 23.501], [8.715, -0.282, 23.499], [7.331, -0.353, 19.788], [0.637, -0.139, 18.152], [4.833, -0.279, 22.023], [7.872, 5.192, 16.13], [5.944, 8.471, 21.735], [6.974, 1.362, 17.881], [8.666, 4.972, 21.541], [6.294, 6.379, 16.108], [7.656, 3.176, 15.795], [8.711, 1.786, 15.827], [8.396, 6.861, 13.696], [3.517, 5.524, 14.728], [9.926, 1.968, 14.521], [0.709, 6.848, 18.943], [3.483, 4.57, 16.159], [1.071, 5.534, 14.233], [7.255, 3.126, 19.682], [4.791, 3.394, 16.249], [8.844, 7.197, 15.406], [9.548, 1.766, 17.444], [10.753, 9.87, 16.207], [9.287, 4.789, 17.584], [2.818, 1.34, 15.565], [5.752, 3.803, 13.754], [9.854, -0.095, 19.728], [4.551, 7.852, 14.988]]}, "run_times": ["melt and quench of 2 cells with the learned potential PET-MAD, 64 runs (162 atoms): 2,270 to 5,699 s each on 4 vCPUs (AMD EPYC, Intel Xeon).", "r²SCAN relaxation, 128 runs (162 atoms): 89 to 699 s each on 16 vCPUs (AMD EPYC, Intel Xeon).", "HSE06 single point, 4 runs (162 atoms): 408 to 1,136 s each on 16 vCPUs (AMD EPYC, Intel Xeon)."]}